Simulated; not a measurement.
{"formula": "MnCoNiSi", "space_group": "F-43m", "property": "relaxed structure and formation energy", "method": {"name": "r²SCAN", "program": "dft", "known_error": "On magnetic metals in our tests, it missed measured formation enthalpies by 0.08 eV per atom and volumes by 2% on average. Its competing phases and elements may have used any of our builds. Put on one zero, their energies agreed within 0.13 meV per atom in nine of ten, but about one magnetic run in fifty ended in another state."}, "notes": ["A learned potential took the relaxation's first steps, and DFT finished it. No distortion of lower symmetry was looked for, except any that an order of spins or orbitals brings, so the crystal may be unstable against one.", "The hull is built from a list of measured and predicted phases of these elements, in the same method. Most of those were relaxed by a learned potential and then loosely by DFT, which in a few left the potential's cell as it was.", "In our tests the cohesive energies of 22 transition metals missed by 0.4 eV per atom on average, and a compound carries its elements' errors in proportion.", "The states at the Fermi level are averaged over about 0.1 eV.", "Our list of phases has no other structure of this formula, so none was compared.", "r²SCAN puts the magnetic metals Cr, Fe and Co too low in energy beside many of their compounds, so one that has been made can seem unstable, most of all where that element is among its competing phases. In our tests, the formation energies of CoSb, Co₂P, Zr₂Co, HfCo₂, FeGe, FeSi and Cr₃Si lay about 0.1 to 0.2 eV per atom above measured ones, but those of Pt's alloys with Cr or Fe (CrPt₃, FePt, FePt₃ and Fe₃Pt) lay about as far below.", "r²SCAN can give a metal moments that are too large, or that the real one lacks, and can choose the wrong order."], "structure": {"cell": {"a": 5.672}, "sites": [["Mn", "4a", 0, 0, 0], ["Co", "4c", 0.25, 0.25, 0.25], ["Ni", "4d", 0.75, 0.75, 0.75], ["Si", "4b", 0.5, 0.5, 0.5]], "relaxed_in": "r²SCAN", "before_relaxation": {"source": "a calculated one from the Open Quantum Materials Database", "space_group": "F-43m", "cell": {"a": 5.636}, "sites": [["Mn", "4a", 0, 0, 0], ["Co", "4c", 0.25, 0.25, 0.25], ["Ni", "4d", 0.75, 0.75, 0.75], ["Si", "4b", 0.5, 0.5, 0.5]]}}, "values": {"formation_energy_eV_per_atom": -0.458, "energy_above_hull_meV_per_atom": 43, "cohesive_energy_eV_per_atom": 4.78, "band_gap_eV": 0.0, "states_at_fermi_level_per_eV_per_atom": 0.34, "unenhanced_sommerfeld_coefficient_mJ_per_K2_per_mol_of_atoms": 0.8, "density_g_per_cm3": 7.3, "volume_Å3_per_atom": 11.41, "magnetic_order": "ferromagnetic", "kind_of_order_is_decided_in_this_method": true, "net_moment_μB_per_formula_unit": 5.88, "dimensions_of_bonding": 3, "is_polar": false, "nearest_neighbours_Å": {"Co–Si": 2.46, "Mn–Co": 2.46, "Ni–Si": 2.46}, "neighbours": {"Mn": "4 Co at 2.46 Å, 4 Ni at 2.46 Å and 6 Si at 2.84 Å", "Co": "4 Si at 2.46 Å, 4 Mn at 2.46 Å and 6 Ni at 2.84 Å", "Ni": "4 Si at 2.46 Å, 4 Mn at 2.46 Å and 6 Co at 2.84 Å", "Si": "4 Co at 2.46 Å, 4 Ni at 2.46 Å and 6 Mn at 2.84 Å"}, "lowest_mixture_of_other_formulas": [{"formula": "Co2MnSi", "space_group": "Fm-3m", "share_of_atoms": 0.5, "formation_energy_eV_per_atom": -0.49, "structure_is_from": "the Materials Project"}, {"formula": "Mn6Ni16Si7", "space_group": "Fm-3m", "share_of_atoms": 0.382, "formation_energy_eV_per_atom": -0.518, "structure_is_from": "the Materials Project"}, {"formula": "MnNiSi", "space_group": "Pnma", "share_of_atoms": 0.079, "formation_energy_eV_per_atom": -0.529, "structure_is_from": "the Materials Project"}, {"formula": "Mn3Ni2Si", "space_group": "Fd-3m", "share_of_atoms": 0.04, "formation_energy_eV_per_atom": -0.409, "structure_is_from": "the Materials Project"}], "energy_above_that_mixture_meV_per_atom": 43}, "notes_on_the_results": {"notes": ["The formation energy is relative to antiferromagnetic δ-Mn (lower in r²SCAN than its usual form), ferromagnetic fcc Co (lower in r²SCAN than its usual form), ferromagnetic fcc Ni and diamond Si."]}, "run_times": {"relaxation_and_ground_state": ["The learned potential PET-OMat, first guess at the structure, which DFT may not use (4 atoms): 7 s on 4 vCPUs (AMD EPYC).", "r²SCAN single point, 11 runs (spin-polarised): from 7 s (4 atoms, 6×6×6 k-mesh) to 54 s (16 atoms, 216 k-points, light settings) on 4 vCPUs (Intel Xeon), summing to 4.3 min.", "r²SCAN single point, 3 runs (spin-polarised): from 10 s (16 atoms, 216 k-points, light settings) to 30 s (16 atoms, 500 k-points) on 16 vCPUs, summing to 50 s.", "r²SCAN relaxation (4 atoms, 1,024 k-points, spin-polarised, 5 steps): 21 s on 4 vCPUs (Intel Xeon).", "r²SCAN relaxation, 3 runs (spin-polarised): from 12 s (8 atoms, 500 k-points, 6 steps) to 60 s (16 atoms, 210 k-points, 7 steps) on 16 vCPUs (Intel Xeon), summing to 93 s.", "r²SCAN single point with band energies, 2 runs (4 atoms, 17×17×17 k-mesh, spin-polarised): 25 s (bands at 5 k-points) and 53 s (bands at 145 k-points) on 4 vCPUs (Intel Xeon).", "Together these used 62 vCPU-minutes."]}}